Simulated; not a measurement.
{"formula": "ZnGeO3", "space_group": "R-3", "property": "Raman spectrum", "method": {"name": "harmonic modes at Γ, from force constants, Born charges and Raman tensors by perturbation theory in r²SCAN, with Placzek's formula for a powder's areas at 532 nm and 300 K, off resonance", "program": "The DFT code, with our own scripts for the modes, their symmetries and their areas", "known_error": "In our tests on 40 insulators, half of 110 measured Raman lines were met within 1.4%, and nine in ten within 7%; the line of largest area was the one that is measured strongest in 8 of 10 crystals (whose spectra we took from memory), and no efficiency was set against a measured one."}, "notes": ["Strongest means of largest area. Widths aren't calculated, and a narrow line may stand taller.", "Only a few kinds of bond are examined in naming a mode's motion, so it may also stretch others.", "The remaining notes are on the crystal's structure and ground state.", "The gap in r²SCAN is typically 20 to 30% too narrow, by our tests."], "caution": "The crystal's structure or ground state is in some doubt; see the notes after the results.", "structure": {"cell": {"a": 4.966, "c": 13.852}, "sites": [["Zn", "6c", 0, 0, 0.1326], ["Ge", "6c", 0, 0, 0.3437], ["O", "18f", 0.015, 0.3765, 0.9237]], "relaxed_in": "r²SCAN", "starting_structure": "a calculated one from the Materials Project"}, "values": {"lines_allowed_by_symmetry": 10, "strongest_line_cm-1": 708, "strongest_line_percent_of_area": 61, "strongest_line_efficiency_1e-9_per_cm_per_sr": 120, "total_efficiency_1e-9_per_cm_per_sr": 190, "lines": [{"frequency_cm-1": 132, "symmetry": "Ag", "area_percent_of_strongest": 12, "kinetic_energy_and_motion": "Zn 89%"}, {"frequency_cm-1": 184, "symmetry": "Eg", "area_percent_of_strongest": 5, "kinetic_energy_and_motion": "Zn 90%"}, {"frequency_cm-1": 215, "symmetry": "Ag", "area_percent_of_strongest": 3, "kinetic_energy_and_motion": "Ge 87%"}, {"frequency_cm-1": 301, "symmetry": "Eg", "area_percent_of_strongest": 16, "kinetic_energy_and_motion": "O 79%, Ge 19%"}, {"frequency_cm-1": 359, "symmetry": "Eg", "area_percent_of_strongest": 5, "kinetic_energy_and_motion": "Ge 72%, O 22%"}, {"frequency_cm-1": 440, "symmetry": "Ag", "area_percent_of_strongest": 4, "kinetic_energy_and_motion": "O 100%; stretches Zn–O"}, {"frequency_cm-1": 451, "symmetry": "Eg", "area_percent_of_strongest": 11, "kinetic_energy_and_motion": "O 93%; stretches Ge–O"}, {"frequency_cm-1": 599, "symmetry": "Ag", "area_percent_of_strongest": 4, "kinetic_energy_and_motion": "O 98%; stretches Ge–O"}, {"frequency_cm-1": 701, "symmetry": "Eg", "area_percent_of_strongest": 3, "kinetic_energy_and_motion": "O 98%; stretches Zn–O and Ge–O"}, {"frequency_cm-1": 708, "symmetry": "Ag", "area_percent_of_strongest": 100, "kinetic_energy_and_motion": "O 100%; stretches Zn–O and Ge–O"}], "optical_modes_by_where_symmetry_allows_them": {"Raman": "5Ag + 5Eg", "infrared": "4Au + 4Eu"}, "mean_electronic_permittivity": 4.01}, "ground_state": {"method": "r²SCAN", "program": "dft", "energy_above_hull_meV_per_atom": 16, "magnetic_order": "none"}, "notes_on_the_results": {"notes": ["In the vibration at 708 cm⁻¹, with the largest move of an atom taken as 0.1 Å, the first-order changes of length include +0.05 to +0.08 Å for Ge–O (1.87 to 1.93 Å long, and changing most at 1.87) and −0.08 to −0.05 Å for Zn–O (1.99 to 2.30 Å long, and changing most at 1.99).", "A separate calculation of its harmonic spectrum, by frozen waves, found no imaginary mode at its own wavevectors.", "The remaining notes are on the crystal's structure and ground state.", "Learned potentials relaxed some other structures of this formula and put them higher, and DFT didn't calculate them, so one may still be lower."]}, "run_times": {"this_property": ["r²SCAN DFPT Γ-point phonons, permittivity and Born charges with their ground state (10 atoms, 98 k-points, further k-points of its own for the field's response): 24 s on 4 vCPUs (AMD EPYC).", "r²SCAN DFPT Raman tensors and χ⁽²⁾ with their ground state (10 atoms, 4×4×4 k-mesh, 6×6×6 k-mesh for the density and further k-points of its own for the field's response): 38 s on 16 vCPUs (AMD EPYC).", "Together these used 12 vCPU-minutes."]}}